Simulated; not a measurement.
{"title": "A matched pair for the selective deposition of HfO₂: HfCl₄, with Hacac as the inhibitor, on TiN(100) and on SiO₂", "precursor": "HfCl₄ [hafnium tetrachloride]", "inhibitor": "Hacac [acetylacetone (enol)]", "co-reactant": "H₂O [water]", "series": ["Selective deposition: HfCl₄ [hafnium tetrachloride], after Hacac [acetylacetone (enol)], on two surfaces. The first is each member in turn, and the second is amorphous SiO₂ with 4.1 OH per nm²", "Selective deposition: each precursor, after Hacac [acetylacetone (enol)], on two surfaces. The first is bare TiN(100), and the second is amorphous SiO₂ with 4.1 OH per nm²", "Selective deposition: HfCl₄ [hafnium tetrachloride], after each inhibitor, on two surfaces. The first is bare TiN(100), and the second is amorphous SiO₂ with 4.1 OH per nm²"], "method": "Plane-wave PAW DFT, on periodic slabs. Learned potentials quenched any glass and proposed the poses and paths, and r²SCAN+rVV10 refined the lowest, so it gives the structures, bond lengths and charges. The other functionals' energies are single points on those structures, with hybrids only where the slab has a gap. A lower pose or path may exist, and only a few sorts of first reaction were searched. On a layer those were up to three sorts at what is left of the surface, and one attack on the inhibitor.", "known_errors": "Such calculations failed our test of whether they predict a measured selectivity. A kinetic rule, which we fixed beforehand, turned their energies into a call of growth on one surface, on the other, or with no selectivity. It was right for 22 of 50 published cases (44%), where always saying “no selectivity” is right for 25. Of the 25 selective cases it got 6 and had 3 backwards, and it called 9 of the other 25 selective. Where all the functionals agreed it was right for 19 of 38. On 24 further cases it got 11, as does that same guess. This tests the slabs, the energies and that rule together, and says nothing of any one energy's accuracy. The simpler comparisons of rates that are given here weren't tested themselves, and neither they nor the methods' agreement should be read as a forecast of whether or where a film grows. Each surface is one small, ideal patch, which is taken to stay as it is. A rate is that of the most reactive site that was found, however scarce, so a face with few such sites can seem as reactive as one with many. Steps, grain boundaries, dirt, later reactions, the precursor's decomposition in the gas and the growth of nuclei are left out, so a ratio of first steps' rates isn't a film's selectivity. This method's transition states missed our check against measurements: r²SCAN+rVV10 put 18 of 19, mostly of small molecules on silicon and metals, lower against the gas than experiments do, and was off by 0.38 eV on average (76% of their mean size, or 3.7 decades in a rate at 250 °C), and rev-vdW-DF2 by 0.30 eV (59%). A second check judged r²SCAN+rVV10's mean errors by pass marks that we fixed beforehand. Its measurements are mostly of small molecules, and its desorptions mostly of weakly bound ones, near 200 K. The 55 free-energy barriers to desorption from metals were 22% off, mostly too high, which passes, but is no better than guessing one value for all (rev-vdW-DF2 was 30% off, mostly too low, and misses). Without Au and Ag r²SCAN+rVV10's error is 32%, which would miss. The 31 on bare oxides and graphite were 18% off, which passes (rev-vdW-DF2 was 29% off, and misses). The 20 prefactors of desorption were 1.5 decades off, mostly too high, which only just passes, but is no better than guessing one value for all. The 16 free-energy barriers to a first reaction on metals were 26% off, mostly too low, which misses (rev-vdW-DF2 was 26% off, mostly too low, and misses). The 14 free-energy barriers to a layer's decomposition on metals were 51% off, mostly too high, which misses, and is no better than guessing one value for all (rev-vdW-DF2 was 50% off, and misses). The worst was four times too high, in a perfect layer that left its fragments no free site, and 3 more layers gave no value. The 10 chances that a precursor reacts at a collision were 4.2 decades off, too high in 8, which misses, and is no better than guessing one value for all (rev-vdW-DF2 was 4.0 decades off, too high in 8, and misses). About half of those references are our estimates from the dose that saturates a face, whereas the calculation is for its best site. The 12 chances that H₂ or CH₄ reacts at a collision with a metal were 1.6 decades off, too high in 12, which passes (rev-vdW-DF2 was 1.0 decades off, too high in 10, and passes). The 43 full layers' densities were 27% off, which misses. On metals the outcome was right for 42 of 43 molecules that react on heating, and 18 of 27 that leave whole, which misses. Another 5 of its slowest cases hadn't ended. No rate was checked for a precursor of Mo, Ru or Hf, on a native oxide, or for any precursor on a layer. The SiO₂ slab isn't in its lowest form. The values here count from the slab as it was prepared, unless they say otherwise.", "definitions": "Energies are electronic ones, in eV, with no zero-point term. A binding energy, a top and a reaction energy count from the surface and the molecule apart, and are negative where they lie lower. A reaction's top is its highest saddle, or what stands in for one, and its products may lie higher still. Its barrier is that top above the whole molecule's bound state, as it's given. No barrier was searched between that state and the gas or a path's start, so the desorption barrier is taken as the binding's size. A reaction's values are those of the site where its path was followed, and its product may lie lower at another. A table of the fastest reaction's rates takes each method's own fastest at each temperature. But on a layer each reaction's way in from the gas was followed too, and gives the top where it's the harder step. A layer's loss counts from the intact layer, with any co-reactant apart. It's that of one of the better-held molecules, so a weaker one may go sooner, and the last ones later. A method that has no value for it is given r²SCAN+rVV10's in the fates. Those and the uptakes are a freshly dosed layer's, before any co-reactant. A star marks what is bound to the surface, and ·H a molecule or ligand that has taken up a hydrogen.", "rates": {"about": "Rates are by transition-state theory, from each named method's energies on r²SCAN+rVV10's structures, with a value for each temperature. The spread is the range of the methods' logarithms. rev-vdW-DF2 and optB88-vdW are close kin, so their agreement shows little. Gases are ideal, with their translation, rigid rotation, symmetry number and spin. Calculated vibrations are r²SCAN+rVV10's harmonic ones, of the whole molecule and of the surface's light atoms that it engages. A small imaginary one counts as real, and any under 50 cm⁻¹ is raised to that. Vibrations from the clean face are r²SCAN+rVV10's harmonic ones for the same sort of state without the inhibitor, so they leave out any entropy that crowding takes. Estimated vibrations come from a rule of ours, which turns a gas's rigid motions into soft vibrations and is fitted to calculated ones, so their prefactors are only typical ones. On 919 calculated states, most of them outside that fit, it misses the free energy's thermal part by 12% on average (about 13-fold in a rate at 280 °C), and by far more with bulky ligands, so it's shifted to match a like calculated state where there is one. Every site is taken to cover 0.2 nm², to match the calculated one, to ignore its neighbours and to trap each molecule that strikes it while it's empty. Desorption follows from that by detailed balance. “At once” marks a constant over kT/h, about 10¹³ s⁻¹, where this theory fails and no spread is given. A reaction's rate is how fast an unreacted site is converted for good, if that were its only reaction. A product can fall back until its by-product leaves, or until a further step uses it up, which is assumed to take a second. Only the time that a site spends unreacted is counted, unless a reaction's note says otherwise, so a rate can exceed that step's. A layer's group that leaves as a molecule counts as lost only once it's in the gas. An H atom that splits off an arriving molecule on a metal is assumed not to return. The rate includes the wait for a molecule, so it can't exceed the collisions, and methods that all reach that limit may still differ on the barrier. Tunnelling, other conformers and a weakly bound molecule's free gliding are left out, so the spread isn't the whole error. These are single steps on an ideal face, and not rates of growth.", "celsius": [150, 250, 350], "pressures_Pa": {"precursor": 10, "inhibitor": 100, "co-reactant": 100}}, "surfaces": {"TiN(100)": {"is": "bare TiN(100)", "work_function_eV": {"r²SCAN+rVV10": 2.79}}, "SiO₂": {"is": "amorphous SiO₂ with 4.1 OH per nm²", "note": "This is one patch of 1.5 nm² of one glass, whose sites differ from each other and from other patches'. It has strained small rings, and hollows about 5 Å deep.", "slab's_band_edges_from_the_vacuum_eV": {"r²SCAN+rVV10": {"highest_filled": -8.15, "lowest_empty": -1.93}, "HSE06-D3(BJ)": {"highest_filled": -9.09, "lowest_empty": -1.75}}}}, "precursor_on_the_clean_surfaces": {"TiN(100)": {"cell": "1.16 nm², 104 atoms before the gas, 3×3 k-points and 510 eV", "whole_molecule": {"held_by": "1 bond between its Hf and the face's N and 4 bonds between its Cl and the face's Ti", "shortest_distances_Å": {"its Hf to the face's N": 2.02, "its Cl to the face's Ti": 2.61}, "its_most_stretched_bond": "Hf–Cl, by 7%", "bader_charge_of_the_bound_molecule_e": -0.6, "binding_energy_eV": {"r²SCAN+rVV10": -3.68, "rev-vdW-DF2": -3.2, "optB88-vdW": -3.35, "spread": "0.48 eV (13%)"}, "vibrations": "calculated", "desorption": {"log10_prefactor_per_second_at_250_C": 18.3, "log10_rate_constant_per_second": {"r²SCAN+rVV10": [-24.1, -16.0, -10.5], "rev-vdW-DF2": [-18.4, -11.3, -6.6], "optB88-vdW": [-20.2, -12.8, -7.8], "spread": [5.7, 4.7, 3.9]}}}, "fastest_reaction_by_r²SCAN+rVV10_at_250_C": {"equation": "HfCl₄ → HfCl₃* + Cl*", "doubts": ["Some of these results are doubtful; see the notes after them."], "sort": "scission of its Hf–Cl bond", "lengths_at_its_top_Å": {"Hf–Cl, parting": 3.93}, "bader_charge_of_the_gas's_atoms_at_its_end_e": -0.65, "reaction_energy_eV": {"r²SCAN+rVV10": -2.14, "rev-vdW-DF2": -1.76, "optB88-vdW": -1.93, "spread": "0.38 eV (18%)"}, "vibrations": "calculated", "log10_prefactor_per_second_at_250_C": 13.5, "notes_on_the_results": {"doubts": ["By r²SCAN+rVV10 at 250 °C its product mostly falls back, so its rate rests on the assumed further step, and would be higher if that is quicker."]}}}, "SiO₂": {"whole_molecule": {"held_by": "2 bonds between its Hf and the face's O and 2 hydrogen bonds between its Cl and the face's H", "shortest_distances_Å": {"its Hf to the face's O": 2.32, "its Cl to the face's H": 2.36}, "its_most_stretched_bond": "Hf–Cl, by 6%", "bader_charge_of_the_bound_molecule_e": -0.04, "binding_energy_eV": {"r²SCAN+rVV10": -1.32, "rev-vdW-DF2": -1.03, "optB88-vdW": -1.28, "HSE06-D3(BJ)": -1.36, "ωB97M-V": -1.44, "spread": "0.41 eV (31%)"}, "vibrations": "calculated", "desorption": {"log10_prefactor_per_second_at_250_C": 17.4, "log10_rate_constant_per_second": {"r²SCAN+rVV10": [3.0, 5.7, 7.6], "rev-vdW-DF2": [6.4, 8.5, 9.9], "optB88-vdW": [3.5, 6.2, 8.0], "HSE06-D3(BJ)": [2.5, 7.3], "ωB97M-V": [1.6, 4.6, 6.7]}}}, "fastest_reaction_by_r²SCAN+rVV10_at_250_C": {"equation": "O–H* + HfCl₄ → O–HfCl₃* + HCl", "sort": "exchange of its Cl with the face's O–H", "lengths_at_its_top_Å": {"O–H, parting": 1.39, "H–Cl, forming": 1.43, "Hf–O, forming": 2.1}, "reaction_energy_with_the_by_product_in_the_gas_eV": {"r²SCAN+rVV10": -0.56, "rev-vdW-DF2": -0.43, "optB88-vdW": -0.59, "HSE06-D3(BJ)": -0.66, "ωB97M-V": -0.67, "spread": "0.24 eV (43%)"}, "desorption_barrier_of_the_by_product_eV": {"r²SCAN+rVV10": 0.5, "rev-vdW-DF2": 0.4, "optB88-vdW": 0.49, "HSE06-D3(BJ)": 0.43, "ωB97M-V": 0.49, "spread": "0.10 eV (20%)"}, "vibrations": "calculated", "log10_prefactor_per_second_at_250_C": 12.5}}}, "inhibitor_on_the_clean_surfaces": {"TiN(100)": {"cell": "1.16 nm², 104 atoms before the gas, 3×3 k-points and 540 eV", "whole_molecule": {"held_by": "2 bonds between its O and the face's Ti and 1 bond between its C and the face's Ti", "shortest_distances_Å": {"its O to the face's Ti": 1.99, "its C to the face's Ti": 2.27}, "its_most_stretched_bond": "C–O, by 14%", "bader_charge_of_the_bound_molecule_e": -1.17, "binding_energy_eV": {"r²SCAN+rVV10": -2.19, "rev-vdW-DF2": -1.7, "optB88-vdW": -1.95, "spread": "0.49 eV (22%)"}, "vibrations": "calculated", "desorption": {"log10_prefactor_per_second_at_250_C": 19.9, "log10_rate_constant_per_second": {"r²SCAN+rVV10": [-0.6, 2.7], "rev-vdW-DF2": [0.3, 4.1, 6.6], "optB88-vdW": [-2.6, 1.8, 4.7]}}}, "fastest_reaction_by_r²SCAN+rVV10_at_250_C": {"equation": "Hacac → acac* + H*, by O–H scission, with the H going to the face's N", "doubts": ["Some of these results are doubtful; see the notes after them."], "sort": "scission of its O–H bond at the face's N", "lengths_at_its_top_Å": {"O–H, parting": 1.14, "H–N, forming": 1.37}, "bader_charge_of_the_gas's_atoms_at_its_end_e": -0.5, "vibrations": "calculated", "log10_prefactor_per_second_at_250_C": 14.4, "notes_on_the_results": {"doubts": ["By r²SCAN+rVV10 at 250 °C its H could return within a second, so its rate holds only if that H is carried off."]}}, "other_reactions": [{"equation": "Hacac → C₅H₇O₂* + H*, by C–H scission, with the H going to the face's N", "notes_on_the_results": {"doubts": ["At 250 °C its product mostly falls back."]}}]}, "SiO₂": {"whole_molecule": {"held_by": "1 hydrogen bond between its O and the face's H", "shortest_distances_Å": {"its O to the face's H": 1.67}, "bader_charge_of_the_bound_molecule_e": 0.05, "binding_energy_eV": {"r²SCAN+rVV10": -1.15, "rev-vdW-DF2": -1.07, "optB88-vdW": -1.32, "HSE06-D3(BJ)": -1.18, "ωB97M-V": -1.15, "spread": "0.25 eV (22%)"}, "vibrations": "calculated", "desorption": {"log10_prefactor_per_second_at_250_C": 18.1, "log10_rate_constant_per_second": {"r²SCAN+rVV10": [5.5, 7.9, 9.5], "rev-vdW-DF2": [6.5, 8.7, 10.2], "optB88-vdW": [3.5, 6.3, 8.2], "HSE06-D3(BJ)": [7.6, 9.3], "ωB97M-V": [5.5, 7.9, 9.6]}}}, "fastest_reaction_by_r²SCAN+rVV10_at_250_C": {"equation": "OH* + Hacac → acac* + H₂O", "doubts": ["Some of these results are doubtful; see the notes after them."], "sort": "condensation of its O–H with the face's O–H group", "lengths_at_its_top_Å": {"O–H, parting": 1.37, "Si–O, parting": 1.82, "H–O, forming": 1.07, "Si–O, forming": 1.77}, "desorption_barrier_of_the_by_product_eV": {"r²SCAN+rVV10": 0.53, "rev-vdW-DF2": 0.36, "optB88-vdW": 0.45, "HSE06-D3(BJ)": 0.33, "ωB97M-V": 0.49, "spread": "0.20 eV (38%)"}, "vibrations": "calculated", "log10_prefactor_per_second_at_250_C": 11.8, "notes_on_the_results": {"doubts": ["A stretch of its way has no located saddle, and a higher one may lie there."]}}, "other_reactions": [{"equation": "Hacac → acac* + H*, by O–H scission, opening one of the face's Si–O bonds", "notes_on_the_results": {"doubts": ["At 250 °C its product mostly falls back."]}}]}}, "inhibitor_layers": {"TiN(100)": {"form": "a layer of C₅H₇O₂ from Hacac, held by O–Ti bonds (Hacac → C₅H₇O₂* + ½ H₂)", "doubts": ["Some of these results are doubtful; see the notes after them."], "molecules_in_the_cell": 6, "molecules_per_nm2": 3.4, "height_Å": 5.0, "bonds_to_the_face": {"O–Ti": {"for_each_molecule": 2.0, "mean_Å": 1.98}}, "share_of_the_face_hidden_from_above": 0.95, "widest_opening_from_above_Å": 0.7, "widest_opening_with_one_missing_Å": 2.2, "energy_of_adding_the_first_eV": {"r²SCAN+rVV10": -2.22, "rev-vdW-DF2": -1.87, "optB88-vdW": -2.12, "spread": "0.35 eV (16%)"}, "loss_by_H₂O": {"equation": "C₅H₇O₂* + H₂O → Hacac + OH*", "reaction_energy_with_the_by_product_in_the_gas_eV": {"r²SCAN+rVV10": 0.96, "rev-vdW-DF2": 0.7, "optB88-vdW": 0.96, "spread": "0.26 eV (27%)"}, "vibrations": "calculated", "log10_rate_per_molecule_per_second": {"r²SCAN+rVV10": [-4.0, -0.4, 1.0], "rev-vdW-DF2": [0.4, 2.0, 2.4], "optB88-vdW": [-2.9, -0.4, 1.0], "spread": [2.4, 1.4]}, "notes_on_the_results": {"doubts": ["Its energy rises all the way to its products, with no transition state."]}}, "notes_on_the_results": {"doubts": ["The program warned of the cell with 3 molecules (density in vacuum).", "The program warned of the cell with 4 molecules (density in vacuum).", "The program warned of the cell with 5 molecules (density in vacuum).", "The program warned of the cell with 7 molecules (density in vacuum).", "The program warned of the layer with a hole (density in vacuum)."]}}, "SiO₂": {"doubts": ["Some of these results are doubtful; see the notes after them."], "molecules_in_the_cell": 1, "molecules_per_nm2": 0.7, "height_Å": 4.3, "bonds_to_the_face": {"O–Si": {"for_each_molecule": 2.0, "mean_Å": 1.82}}, "hydrogen_bonds": {"the face's O–H to its O": {"for_each_molecule": 1.0, "mean_Å": 1.97}}, "share_of_the_face_hidden_from_above": 0.24, "widest_opening_from_above_Å": 8.0, "face's_protons_left_in_the_cell": {"O–H": 7}, "energy_of_adding_the_first_eV": {"r²SCAN+rVV10": -1.19, "rev-vdW-DF2": -1.0, "optB88-vdW": -1.19, "HSE06-D3(BJ)": -1.16, "ωB97M-V": -1.25, "spread": "0.25 eV (21%)"}, "notes_on_the_results": {"doubts": ["By r²SCAN+rVV10 this form wouldn't be taken up in 100 s at 100 Pa and then stay for a second, between 100 and 300 °C, so the layer may not form.", "The layer that we call full hides 24% of the face, not counting the face's own groups, and has an opening 8.0 Å wide. One more molecule can be added, and only our criterion on its energy stops the layer there."]}}}, "precursor_on_a_full_layer": {"TiN(100)": {"cell": "1.78 nm², with 244 atoms in the slab and its layer, 2×2 k-points and a cutoff of 540 eV", "whole_molecule": {"held_by": "no bond or hydrogen bond, going by distances", "shortest_distances_Å": {"its Hf to an inhibitor's H": 3.22}, "height_of_its_Hf_above_the_undisturbed_layer's_highest_heavy_atom_Å": 3.4, "bader_charge_of_the_bound_molecule_e": -0.1, "binding_energy_eV": {"r²SCAN+rVV10": -0.39, "rev-vdW-DF2": -0.33, "optB88-vdW": -0.5, "spread": "0.17 eV (44%)"}, "vibrations": "estimated", "desorption": {"log10_rate_constant_per_second": {"r²SCAN+rVV10": ["at once", "at once", "at once"], "rev-vdW-DF2": ["at once", "at once", "at once"], "optB88-vdW": [11.8, 12.7, "at once"]}}}, "other_reactions": [{"equation": "[C₅H₇O₂]* + HfCl₄ → Cl* + [C₅H₇O₂]HfCl₃*, where the inhibitor's group is in square brackets", "doubts": ["Some of these results are doubtful; see the notes after them."], "r²SCAN+rVV10": {"reaction_energy_eV": 0.07}, "notes_on_the_results": {"doubts": ["At 250 °C its product mostly falls back.", "Its saddle wasn't followed down to the reactants and the products.", "Other bonds changed too, or an inhibitor was pushed up, and the energies include that."]}}]}, "SiO₂": "It wasn't calculated, since this layer isn't shown to stay at any of these temperatures, by any of the methods."}, "precursor_on_a_layer_with_one_molecule_missing": {"TiN(100)": {"cell": "1.78 nm², with 230 atoms in the slab and its layer, 2×2 k-points and a cutoff of 540 eV", "whole_molecule": {"held_by": "no bond or hydrogen bond, going by distances", "shortest_distances_Å": {"its Hf to an inhibitor's H": 3.37}, "height_of_its_Hf_above_the_undisturbed_layer's_highest_heavy_atom_Å": 3.4, "bader_charge_of_the_bound_molecule_e": -0.09, "binding_energy_eV": {"r²SCAN+rVV10": -0.37, "rev-vdW-DF2": -0.32, "optB88-vdW": -0.48, "spread": "0.16 eV (43%)"}, "vibrations": "estimated", "desorption": {"log10_rate_constant_per_second": {"r²SCAN+rVV10": ["at once", "at once", "at once"], "rev-vdW-DF2": ["at once", "at once", "at once"], "optB88-vdW": [12.1, 13.0, "at once"]}}}, "notes_on_the_results": {"doubts": ["The whole precursor binds more strongly once it has entered between the inhibitors, which is listed as a reaction."]}}, "SiO₂": "It wasn't calculated, since this layer isn't shown to stay at any of these temperatures, by any of the methods."}, "comparison": {"about": "These are calculated steps on ideal slabs, and no forecast of whether or where a film grows, even where the methods agree. A rule that we built on such steps called 22 of 50 published cases of selective deposition rightly (44%), where always saying “no selectivity” gets 25. What follows comes from the same states as the rates above. The precursor's uptake is how often an empty site gains it for at least a second. Where the bound molecule stays that long, every collision is assumed to count, less any that a calculated saddle before that state turns back. Otherwise it's the collisions times the chance of its likeliest reaction that leaves its central atom there. It has a range where a product can fall back or carry that atom off, or where the whole molecule, if it ignored its neighbours, would fill most sites but leaves within a second, as the further step that uses that state up takes a second or no time. Where r²SCAN+rVV10 has a by-product leave within that second, its calculated exit is the further step, and gives no range. By our own criterion the inhibitor stays where a lone molecule takes the layer's form within 100 s at 100 Pa, and then can't return to the gas within a second. A form that loses an H to a metal, or an acidic one to a bare metallic nitride's N or a metal's adsorbed O (whose hop to the metal is assumed), stays instead unless it's over 0.2 eV uphill in free energy, with that H adsorbed or gone as H₂ at 0.1 Pa, and always where we lack the H's energy. The layer is then taken to be complete, unless heat removes one of its molecules, or takes one over the top of a scission on a metal (other than a β hydrogen's), within a second, which may only thin it, and the precursor then has no rate. Nor has it where a form that wouldn't last crosses such a top, or loses one of two fragments other than H, sooner than it returns to the gas. Otherwise, where no form stays the surface is taken to be clean, though a few molecules may still break there, and where only another form does, whose layer wasn't calculated, the precursor has no rate. A layer is full by our own cut-off on what a further molecule gains, and a missing molecule's site is as it was before the inhibitor came. Further bonds, cross-links and reactions of a molecule's leftover ligands are left out, and only a few sorts of loss were searched. A form that has given off a by-product is assumed not to return, though on a hydroxylated oxide it might, by taking a neighbouring OH's proton.", "the_inhibitor's_fate": {"TiN(100)": {"note": "These leave out its decomposition, which has no calculated rate.", "r²SCAN+rVV10": ["stays unless it decomposes", "stays unless it decomposes", "stays unless it decomposes"], "rev-vdW-DF2": ["stays unless it decomposes", "stays unless it decomposes", "stays unless it decomposes"], "optB88-vdW": ["stays unless it decomposes", "stays unless it decomposes", "stays unless it decomposes"]}, "SiO₂": {"r²SCAN+rVV10": ["reacts too slowly to stay", "doesn't stay", "doesn't stay"], "rev-vdW-DF2": ["reacts too slowly to stay", "doesn't stay", "doesn't stay"], "optB88-vdW": ["reacts too slowly to stay", "doesn't stay", "doesn't stay"], "HSE06-D3(BJ)": ["reacts too slowly to stay", "doesn't stay", "doesn't stay"], "ωB97M-V": ["reacts too slowly to stay", "reacts too slowly to stay", "doesn't stay"]}}, "log10_of_the_precursor's_uptake_on_TiN(100)_over_that_on_SiO₂": {"without the inhibitor": {"r²SCAN+rVV10": [0.0, 0.0, 0.0], "rev-vdW-DF2": [0.1, 0.4, 1.0], "optB88-vdW": [0.0, 0.0, 0.1], "spread": [0.1, 0.4, 1.0]}}, "at_250_C": {"the inhibitor": "By r²SCAN+rVV10, on TiN(100) the inhibitor stays unless it decomposes, and on SiO₂ it doesn't stay. On TiN(100) the layer's form lasts only if the H that it loses is carried off. On TiN(100) H₂O removes a better-held molecule of the layer in about 10^0 s (C₅H₇O₂* + H₂O → Hacac + OH*, +1.0 eV). What that leaves can differ from the calculated gap. On TiN(100) no rate is given for the layer's loss by heat. On SiO₂ the inhibitor would react in about 10^3.6 s, so a longer dose or a slightly lower barrier would leave some of it.", "without the inhibitor": "By r²SCAN+rVV10, on TiN(100) the precursor binds by 3.7 eV and stays, and is assumed to be taken up at every collision, which is an upper limit, as any barrier on its way in is left out. On SiO₂ the precursor is taken up by reacting (O–H* + HfCl₄ → O–HfCl₃* + HCl), at about 10^4 s⁻¹. Its calculated uptake is within tenfold on the two by all 3 methods. It's over 1 s⁻¹ on both by all 3 methods."}}, "run_times": {"about": "Measured hours of all the calculations that this pair draws on, most of which other records share. A card is a GPU.", "programs": ["dft", "dft", "PET-MAD-S 1.6.0", "dft-python", "simple-dftd3 1.7"], "r²SCAN+rVV10": {"core_hours": 1693.04}, "rev-vdW-DF2": {"core_hours": 133.3}, "optB88-vdW": {"core_hours": 172.78}, "HSE06-D3(BJ)": {"core_hours": 0.23, "card_hours": 0.08}, "ωB97M-V": {"core_hours": 0.59, "card_hours": 0.17}, "searches, and other runs": {"core_hours": 584.05, "card_hours": 0.28}}}